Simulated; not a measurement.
{"formula": "ZrO(SO4)", "space_group": "C2/c", "property": "electric field gradients and quadrupole couplings", "method": {"name": "r²SCAN", "program": "dft", "known_error": "In our tests on 74 crystals, 83 quadrupole couplings of various elements lay typically 10% from the measured ones, and within 25% four times in five, though small ones can be far off."}, "notes": ["The gradients are for atoms at rest. Vzz is the tensor's principal value of largest size. A coupling is the size of eQVzz/h, for the isotope's tabulated quadrupole moment Q (Stone, IAEA, INDC(NDS)-0833, 2021). A site's number counts its element's sites in the structure's order.", "The remaining notes are on the crystal's structure and ground state.", "The gap in r²SCAN is typically 20 to 30% too narrow, by our tests."], "caution": "The crystal's structure or ground state is in some doubt; see the notes after the results.", "structure": {"cell": {"a": 5.377, "b": 14.482, "c": 9.941, "beta": 91.56}, "sites": [["Zr", "4c", 0.25, 0.25, 0], ["Zr", "4e", 0, 0.0835, 0.25], ["S", "8f", 0.2475, 0.392, 0.4292], ["O", "8f", 0.0009, 0.3497, 0.0845], ["O", "8f", 0.0637, 0.1815, 0.5899], ["O", "8f", 0.2114, 0.1686, 0.1597], ["O", "8f", 0.2209, 0.0672, 0.4347], ["O", "8f", 0.2268, 0.0372, 0.6733]], "relaxed_in": "r²SCAN", "starting_structure": "a calculated one from the Open Quantum Materials Database"}, "values": {"sites": {"Zr1": {"Vzz_1e21_V_per_m2": -23.6, "asymmetry": 0.17, "isotope": "91Zr", "quadrupole_coupling_size_MHz": 101, "highest_NQR_line_MHz": 30.0}, "Zr2": {"Vzz_1e21_V_per_m2": 10.8, "asymmetry": 0.54, "isotope": "91Zr", "quadrupole_coupling_size_MHz": 45.9, "highest_NQR_line_MHz": 13.1}, "S": {"Vzz_1e21_V_per_m2": -1.72, "asymmetry": 0.7, "isotope": "33S", "quadrupole_coupling_size_MHz": 2.89, "highest_NQR_line_MHz": 1.56}, "O1": {"Vzz_1e21_V_per_m2": 14.3, "asymmetry": 0.12, "Vzz_axis": "towards a neighbouring S", "isotope": "17O", "quadrupole_coupling_size_MHz": 8.86, "highest_NQR_line_MHz": 2.65}, "O2": {"Vzz_1e21_V_per_m2": 14.1, "asymmetry": 0.04, "Vzz_axis": "towards a neighbouring S", "isotope": "17O", "quadrupole_coupling_size_MHz": 8.71, "highest_NQR_line_MHz": 2.61}, "O3": {"Vzz_1e21_V_per_m2": 1.73, "asymmetry": 0.78, "Vzz_axis": "at 75° to its shortest bond (to Zr)", "isotope": "17O", "quadrupole_coupling_size_MHz": 1.07, "highest_NQR_line_MHz": 0.294}, "O4": {"Vzz_1e21_V_per_m2": 14.1, "asymmetry": 0.05, "Vzz_axis": "towards a neighbouring S", "isotope": "17O", "quadrupole_coupling_size_MHz": 8.75, "highest_NQR_line_MHz": 2.62}, "O5": {"Vzz_1e21_V_per_m2": 14.0, "asymmetry": 0.08, "Vzz_axis": "towards a neighbouring S", "isotope": "17O", "quadrupole_coupling_size_MHz": 8.67, "highest_NQR_line_MHz": 2.6}}}, "ground_state": {"method": "r²SCAN", "program": "dft", "energy_above_hull_meV_per_atom": 15, "magnetic_order": "none"}, "notes_on_the_results": {"notes": ["By Löwdin's projections, O1's p orbital along the axis of Vzz holds 1.44 electrons, and the two across it 1.78 each on average; O2's p orbital along the axis of Vzz holds 1.44 electrons, and the two across it 1.78 each on average; O4's p orbital along the axis of Vzz holds 1.45 electrons, and the two across it 1.78 each on average. These counts move charge from anions to cations, so they compare only between sites with like neighbours, and to about 0.03 electron. In our tests such counts followed large changes of a gradient, but not always those of about 10%.", "The remaining notes are on the crystal's structure and ground state.", "Another structure of this formula, one built by analogy with a form of TiSO₅, in space group Pnma, lies 10 meV per atom below the crystal."]}, "run_times": {"this_property": ["r²SCAN single point with electric field gradients (28 atoms, 108 k-points): 13 s on 16 vCPUs (AMD EPYC).", "r²SCAN single point (28 atoms, 108 k-points): 17 s on 16 vCPUs (AMD EPYC).", "Together these used 8.0 vCPU-minutes."]}}